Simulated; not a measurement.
{"formula": "NbOBr3", "space_group": "P-42_1m", "property": "electric field gradients and quadrupole couplings", "method": {"name": "r²SCAN+rVV10", "program": "dft", "known_error": "In our tests on 74 crystals, 83 quadrupole couplings of various elements lay typically 10% from the measured ones, and within 25% four times in five, though small ones can be far off."}, "notes": ["The gradients are for atoms at rest. Vzz is the tensor's principal value of largest size. A coupling is the size of eQVzz/h, for the isotope's tabulated quadrupole moment Q (Stone, IAEA, INDC(NDS)-0833, 2021). A site's number counts its element's sites in the structure's order.", "The remaining notes are on the crystal's structure and ground state.", "The gap of a halide in r²SCAN+rVV10 is typically 25 to 35% too narrow, by our tests."], "caution": "Some of these results are doubtful; see the notes after them.", "values": {"sites": {"Nb": {"Vzz_1e21_V_per_m2": -21.3, "asymmetry": 0.18, "isotope": "93Nb", "quadrupole_coupling_size_MHz": 165, "highest_NQR_line_MHz": 27.4}, "O": {"Vzz_1e21_V_per_m2": -1.67, "asymmetry": 0.32, "isotope": "17O", "quadrupole_coupling_size_MHz": 1.03, "highest_NQR_line_MHz": 0.304}, "Br1": {"Vzz_1e21_V_per_m2": -25.0, "asymmetry": 0.23, "Vzz_axis": "at 88° to its shortest bond (to Nb)", "isotope": "79Br", "quadrupole_coupling_size_MHz": 187, "highest_NQR_line_MHz": 94.3}, "Br2": {"Vzz_1e21_V_per_m2": 16.5, "asymmetry": 0.87, "Vzz_axis": "at right angles to c (towards a neighbouring Nb)", "isotope": "79Br", "quadrupole_coupling_size_MHz": 123, "highest_NQR_line_MHz": 69.0}}}, "structure": {"cell": {"a": 11.576, "c": 3.884}, "sites": [["Nb", "4e", 0.1255, 0.6255, 0.204], ["O", "4e", 0.1153, 0.6153, 0.7458], ["Br", "4e", 0.3933, 0.8933, 0.7381], ["Br", "8f", 0.1058, 0.8346, 0.2532]], "relaxed_in": "r²SCAN+rVV10", "starting_structure": "a calculated one from the Materials Project"}, "ground_state": {"method": "r²SCAN+rVV10", "program": "dft", "energy_above_hull_meV_per_atom": 0, "magnetic_order": "none"}, "notes_on_the_results": {"notes": ["By Löwdin's projections, Br1's p orbital along the axis of Vzz holds 1.90 electrons, and the two across it 1.70 each on average; Br2's p orbital along the axis of Vzz holds 1.63 electrons, and the two across it 1.79 each on average. These counts move charge from anions to cations, so they compare only between sites with like neighbours, and to about 0.03 electron. In our tests an imbalance of under 0.2 electron followed the gradient poorly.", "Where the asymmetry is near 1, Vzz's sign and axis say little."]}, "run_times": {"this_property": ["r²SCAN+rVV10 single point with electric field gradients (20 atoms, 80 k-points): 37 s on 4 vCPUs (AMD EPYC).", "r²SCAN+rVV10 single point (20 atoms, 80 k-points): 55 s on 4 vCPUs (AMD EPYC).", "Together these used 6.1 vCPU-minutes."]}}